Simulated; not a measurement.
{"formula": "Tl2PuTa3O12", "space_group": "R-3m", "property": "orbital make-up of the electronic states", "method": {"name": "r²SCAN+U (U = 1 eV on Pu), with Löwdin's projections of the states", "program": "dft", "known_error": "We haven't tested it with a U on an f shell, and without a U another choice of orbitals often changes a share by 10 to 60% of itself, and typically moves a centre by 0.1 eV, or by 0.3 for an early metal's d and 0.7 for a metal's p."}, "notes": ["The DFT code projects the states on free atoms' orbitals, made orthogonal by Löwdin's method, and our own script averages over energy, so counts and shares are approximate.", "A shell's centre is the mean energy of the middle 80% of its filled states, over all its element's atoms, and its marks are the means around their 10% and 90% points. Its count includes its share of the bonds, so a formally empty shell has one too.", "What a shell has below the lowest energy that is counted, as in the 2s bands of N, O and F, is left out, so its count can be short.", "Energies are from the valence-band top, and states are counted down to −12 eV, or −17 for Tl 6s. A shell may have gaps between its marks, so its centre is a mean and needn't be a level. Weight in a distant band can pull a mark far out, and the centre too.", "The U lowers the filled states of the shell that it acts on and raises the empty ones, so these figures depend on its size.", "In reality the 5f states of Pu are much changed by spin–orbit coupling and by correlation, which are left out, so their figures are only a rough guide.", "The shares of the highest filled and the lowest empty state are means over any states that are degenerate with them. Those within 0.3 eV can differ, since a flatter band nearby can outweigh that state.", "The rest of the states lies in shells that aren't named, such as most elements' outer s, or in no orbital, as between the atoms. Most metals' empty p shells aren't projected on, so their neighbours' counts and shares take in part of that weight.", "The d shell of Pu is wide enough to take in part of the neighbours' states, so its weight in the filled states can be too high.", "These states are calculated without spin–orbit coupling, which would split Ta 5d and Tl 6p.", "The remaining notes are on the crystal's structure and ground state.", "With spin–orbit coupling a gap in r²SCAN+U is usually too narrow, so it needn't be nearer the real one than the gap without.", "r²SCAN+U can choose the wrong magnetic order, or give one to a crystal that really has none."], "caution": "The crystal's structure or ground state is in some doubt; see the notes after the results.", "structure": {"cell": {"a": 7.373, "c": 18.655}, "sites": [["Tl", "6c", 0, 0, 0.4031], ["Pu", "3a", 0, 0, 0], ["Ta", "9d", 0.5, 0, 0.5], ["O", "18h", 0.1266, 0.8734, 0.1857], ["O", "18h", 0.1271, 0.8729, 0.9379]], "relaxed_in": "r²SCAN+U (U = 1 eV on Pu)", "starting_structure": "a calculated one from the Alexandria database"}, "values": {"filled_shells": {"Tl 6s": {"electrons_per_atom": 1.9, "centre_eV": -3.12, "lower_mark_eV": -4.7, "upper_mark_eV": -1.3}, "Tl 6p": {"electrons_per_atom": 0.3, "centre_eV": -2.64, "lower_mark_eV": -4.6, "upper_mark_eV": -0.8}, "Pu 6d": {"electrons_per_atom": 1.6, "centre_eV": -3.75, "lower_mark_eV": -5.0, "upper_mark_eV": -1.7}, "Pu 5f": {"electrons_per_atom": 4.7, "centre_eV": -2.24, "lower_mark_eV": -3.8, "upper_mark_eV": -1.0}, "Ta 5d": {"electrons_per_atom": 2.3, "centre_eV": -3.6, "lower_mark_eV": -5.1, "upper_mark_eV": -1.5}, "O 2p": {"electrons_per_atom": 4.7, "centre_eV": -2.27, "lower_mark_eV": -4.6, "upper_mark_eV": -0.5}}, "shares_within_0.3_eV_of_the_valence_band_top_percent": {"O 2p": 92, "Pu 5f": 3, "Tl 6s": 1, "Ta 5d": 1, "the rest": 3}, "shares_within_0.3_eV_of_the_conduction_band_bottom_percent": {"Pu 5f": 74, "O 2p": 20, "Ta 5d": 3, "the rest": 2}, "shares_of_the_highest_filled_state_percent": {"O 2p": 86, "Pu 5f": 7, "Tl 6s": 1, "the rest": 5}, "shares_of_the_lowest_empty_state_percent": {"Pu 5f": 76, "Ta 5d": 13, "O 2p": 9, "the rest": 1}}, "ground_state": {"method": "r²SCAN+U", "program": "dft", "energy_above_hull_meV_per_atom": 142, "magnetic_order": "antiferromagnetic"}, "notes_on_the_results": {"notes": ["The remaining notes are on the crystal's structure and ground state.", "The ground state's moments on plutonium are the spins alone, without the orbital moments that spin–orbit coupling brings. The real moments on plutonium, and their order, may be quite different, or they may vanish.", "The electrons with a U may settle in several states, and this is the lowest that a search found in this cell.", "The ground state's band edges weren't searched for again with spin–orbit coupling, so its gap with that may be too wide."]}, "run_times": {"this_property": ["r²SCAN+U single point with density of states (36 atoms, 4×4×4 k-mesh, 9×9×9 k-mesh for the density of states, spin-polarised): 2.8 min on 16 vCPUs (Intel Xeon)."]}}